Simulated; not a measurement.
{"material": "TaB on AlGaN₂(10-10)", "family": "contacts to nitride semiconductors", "design": {"semiconductor": "AlGaN2", "face": "(10-10)", "contact": "TaB"}, "name": "TaB on AlGaN₂(10-10)", "semiconductor": "AlGaN2", "semiconductor_face": "(10-10)", "contact": "TaB", "contact_structure": "relaxed from COD 2310099", "contact_space_group": "Cmcm", "spin": "none, so any magnetic order is left out", "terminating_element": null, "segregated_element": null, "method": "Periodic cells of alternating semiconductor and contact, each with two interfaces and its own orientation of the contact, which takes the strain. The learned potential PET-MAD chose each cell's endings and arrangement. Our DFT code then relaxed all but the semiconductor's middle in r²SCAN (PAW, 480 eV). A barrier joins r²SCAN's Fermi level to the bulk's HSE06 band edges through the electrostatic potential in that middle, with spin–orbit coupling in the valence edge. It is the named face's, and the interface energy is the mean of that face's and the opposite one's. The interface energy is against the bulk semiconductor and the strained contact, whose strain energy is the learned potential's, at the chemical potentials given, which are in the middle of any range that is left free, and against the pure element for any added atoms. That with no reservoir has each cell at the potentials that favour it least, of those that the two crystals allow with the difference between the two mixed elements held as given. A relaxation has settled once its forces are under 0.12 eV/Å and the next step promises under 0.03 eV, or once they are under 0.35 eV/Å and two steps have gained under 0.03 eV.", "check_against_measurements": {"summary": "This method failed its comparison with measurements on such contacts. Against published electron barriers of 13 contacts on GaN and AlN, it was 1.16 eV off (root mean square), though studies of n-type and p-type layers differ by more than that among themselves. Within one study, the difference between two contacts was 1.00 eV off, which is worse than the 0.42 eV of predicting none. AlGaN₂, BN, most compounds and interface energies are unchecked. That comparison came before the search was made to favour stoichiometric faces, and a rerun of most of its cases was still worse than predicting none. The calculated gaps of GaN and AlN are 3.15 and 5.61 eV, against a measured 3.43 (Liu et al., MRS Proceedings) and 6.02 (Physical Review B 82, 075208, 2010). So these values are this method's, and aren't known to be a real contact's.", "properties": {}}, "notes": ["with one cell, the barrier is that of the arrangement found, and another search could give a different one", "this face is nonpolar, but the ordered crystal's two sides differ, so the barrier is one side's, and is rough, as the potential's slope in the semiconductor's middle is followed in a straight line to the face", "every interface is clean and at 0 K; the search lets the outer 3 to 4 Å of each crystal mix, which for a reactive metal can take up most or all of the contact, as that may be only 11 Å thick", "the search is short and can miss the lowest arrangement, and the barriers have no image lowering or band bending", "the k-mesh is shifted to leave out the zone's centre, so states at a band's very edge aren't sampled; a negative barrier means that the Fermi level lies in the band, and its size is rough", "VASP supplied the band edges' small steps from the k-mesh to the true extrema, and the spin–orbit shift", "the two mixed elements' chemical potentials differ as the energies of formation of AlN and GaN do, or as nearly as the contact allows", "in choosing the cells, any more or less N than a stoichiometric face has was priced at whichever end of the semiconductor's range of chemical potentials favours it least", "AlGaN₂ is an ordered crystal, which stands for the alloy with equal parts"], "electron_barrier_eV": 1.67, "hole_barrier_eV": 2.52, "hse06_band_gap_eV": 4.18, "interface_energy_J_per_m2": 2.47, "interface_energy_with_no_reservoir_J_per_m2": 2.58, "values_are": "means over the cells", "cells_without_a_result": 0, "barrier_standard_error_eV": 0.27, "barrier_standard_error_is": "from the 0.27 eV by which such a contact's cells usually scatter", "chemical_potentials_against_the_elements_eV": {"Al": -2.6, "Ga": -0.65, "N": -0.65, "Ta": -0.88, "B": -0.88}, "cells": [{"contact_face": "(010)", "contact_strains_percent": [3.7, -0.3], "area_angstrom2": 64.1, "formula": "Al36B37Ga40N76Ta36", "electron_barrier_eV": 1.67, "hole_barrier_eV": 2.52, "interface_energy_J_per_m2": 2.47, "rough_electron_barrier_at_the_opposite_face_eV": 1.85, "k_mesh": [4, 4, 1], "largest_force_eV_per_angstrom": 0.09, "relaxation_settled": true, "thickest_mixed_layer_angstrom": 0.0, "contact_atoms": 73, "contact_atoms_over_3.6_angstrom_from_the_semiconductors": 46, "structure_from_the_learned_potential": {"lattice_angstrom": [[6.291, 0.0, 0.0], [0.0, 10.195, 0.0], [1.943, -1.622, 39.525]], "species": ["Ta", "Ta", "Ta", "Ta", "Ta", "Ta", "B", "B", "B", "B", "B", "B", "B", "B", "B", "B", "B", "B", "Ta", "Ta", "Ta", "Ta", "Ta", "Ta", "B", "N", "N", "Ga", "Ga", "Ga", "Ga", "N", "N", "Al", "Al", "N", "N", "N", "N", "Al", "Al", "N", "N", "Ga", "Ga", "Ga", "Ga", "N", "N", "Al", "Al", "N", "N", "N", "N", "Al", "Al", "N", "N", "N", "N", "Ga", "Ga", "Ga", "Ga", "Al", "N", "Al", "N", "Al", "N", "Al", "N", "Ga", "N", "Ga", "N", "Ga", "N", "Ga", "N", "Al", "N", "Al", "N", "Al", "N", "Al", "N", "Ga", "N", "Ga", "N", "Ga", "N", "Ga", "N", "Al", "N", "Al", "N", "Al", "N", "Al", "N", "Ga", "N", "Ga", "N", "Ga", "N", "Ga", "N", "Al", "N", "Al", "N", "Al", "N", "Al", "N", "Ga", "N", "Ga", "N", "Ga", "N", "Ga", "N", "Al", "N", "Al", "N", "Al", "N", "Al", "N", "Ga", "N", "Ga", "N", "Ga", "N", "Ga", "N", "Al", "Al", "N", "N", "N", "N", "Al", "Al", "N", "N", "Ga", "Ga", "Ga", "Ga", "N", "N", "N", "N", "Al", "Al", "N", "N", "Al", "Al", "N", "N", "Ga", "Ga", "Ga", "Ga", "N", "N", "Ta", "Ta", "Ta", "Ta", "Ta", "Ta", "B", "B", "B", "B", "B", "B", "B", "B", "B", "B", "B", "B", "Ta", "Ta", "Ta", "Ta", "Ta", "Ta", "Ta", "Ta", "Ta", "Ta", "Ta", "Ta", "B", "B", "B", "B", "B", "B", "B", "B", "B", "B", "B", "B", "Ta", "Ta", "Ta", "Ta", "Ta", "Ta"], "cartesian_positions_angstrom": [[5.917, 8.749, -17.359], [2.776, 8.751, -17.354], [5.917, 2.025, -17.343], [2.776, 2.022, -17.338], [5.936, 5.381, -17.329], [2.794, 5.382, -17.32], [1.192, 0.286, -16.682], [4.331, 0.286, -16.678], [1.215, 7.06, -16.591], [4.362, 7.069, -16.575], [1.214, 3.706, -16.563], [4.363, 3.698, -16.55], [5.894, 0.283, -15.741], [2.742, 0.28, -15.719], [5.941, 7.08, -15.652], [2.794, 7.094, -15.648], [2.795, 3.683, -15.631], [5.942, 3.696, -15.627], [1.181, 8.879, -14.871], [1.181, 1.858, -14.833], [4.347, 8.909, -14.834], [4.345, 1.828, -14.796], [1.247, 5.405, -14.672], [4.41, 5.403, -14.671], [2.64, 0.252, -13.85], [1.256, 0.217, -13.3], [3.978, 0.245, -13.239], [2.849, 3.32, -13.189], [5.988, 3.246, -13.177], [6.011, 7.476, -13.163], [2.891, 7.442, -13.148], [6.015, 5.443, -13.122], [2.871, 5.432, -13.114], [0.256, 10.144, -11.527], [3.354, 10.142, -11.434], [6.249, 8.261, -11.391], [3.092, 8.241, -11.372], [3.099, 3.254, -11.277], [6.247, 3.257, -11.274], [6.213, 5.127, -11.238], [3.068, 5.128, -11.222], [4.906, 0.549, -10.519], [1.732, 0.554, -10.493], [4.695, 2.498, -10.451], [1.549, 2.506, -10.442], [4.681, 7.658, -10.421], [1.526, 7.651, -10.414], [4.649, 5.709, -10.394], [1.496, 5.705, -10.392], [4.784, 10.208, -8.658], [1.625, 10.206, -8.646], [4.704, 3.193, -8.636], [1.559, 3.196, -8.63], [4.711, 8.317, -8.628], [1.561, 8.316, -8.623], [4.689, 5.089, -8.586], [1.541, 5.09, -8.583], [3.193, 0.578, -7.744], [0.044, 0.581, -7.735], [3.12, 5.678, -7.707], [6.264, 5.677, -7.704], [3.139, 2.538, -7.715], [6.283, 2.541, -7.714], [3.138, 7.647, -7.711], [6.282, 7.645, -7.707], [3.154, 0.011, -5.908], [3.144, 8.311, -5.907], [3.142, 5.103, -5.888], [3.144, 3.209, -5.907], [0.007, 0.011, -5.904], [-0.002, 8.311, -5.905], [-0.004, 5.103, -5.886], [-0.002, 3.209, -5.906], [1.573, 7.647, -4.994], [1.573, 5.681, -4.994], [1.573, 2.55, -4.994], [1.573, 0.584, -4.994], [4.718, 7.647, -4.994], [4.718, 5.681, -4.994], [4.718, 2.55, -4.994], [4.718, 0.584, -4.994], [4.718, 0.012, -3.178], [4.718, 8.314, -3.178], [4.718, 5.109, -3.178], [4.718, 3.217, -3.178], [1.573, 0.012, -3.178], [1.573, 8.314, -3.178], [1.573, 5.109, -3.178], [1.573, 3.217, -3.178], [3.145, 7.647, -2.27], [3.145, 5.681, -2.27], [3.145, 2.55, -2.27], [3.145, 0.584, -2.27], [0.0, 7.647, -2.27], [0.0, 5.681, -2.27], [0.0, 2.55, -2.27], [0.0, 0.584, -2.27], [0.0, 0.012, -0.454], [0.0, 8.314, -0.454], [0.0, 5.109, -0.454], [0.0, 3.217, -0.454], [3.145, 0.012, -0.454], [3.145, 8.314, -0.454], [3.145, 5.109, -0.454], [3.145, 3.217, -0.454], [4.718, 7.647, 0.454], [4.718, 5.681, 0.454], [4.718, 2.55, 0.454], [4.718, 0.584, 0.454], [1.573, 7.647, 0.454], [1.573, 5.681, 0.454], [1.573, 2.55, 0.454], [1.573, 0.584, 0.454], [1.573, 0.012, 2.27], [1.573, 8.314, 2.27], [1.573, 5.109, 2.27], [1.573, 3.217, 2.27], [4.718, 0.012, 2.27], [4.718, 8.314, 2.27], [4.718, 5.109, 2.27], [4.718, 3.217, 2.27], [0.0, 7.647, 3.178], [0.0, 5.681, 3.178], [0.0, 2.55, 3.178], [0.0, 0.584, 3.178], [3.145, 7.647, 3.178], [3.145, 5.681, 3.178], [3.145, 2.55, 3.178], [3.145, 0.584, 3.178], [3.145, 0.012, 4.994], [3.145, 8.314, 4.994], [3.145, 5.109, 4.994], [3.145, 3.217, 4.994], [0.0, 0.012, 4.994], [0.0, 8.314, 4.994], [0.0, 5.109, 4.994], [0.0, 3.217, 4.994], [1.573, 7.634, 5.88], [1.572, 5.677, 5.955], [1.573, 2.561, 5.887], [1.572, 0.593, 5.885], [4.718, 7.634, 5.879], [4.718, 5.677, 5.955], [4.718, 2.561, 5.888], [4.718, 0.593, 5.885], [1.573, 10.193, 7.67], [4.718, 10.193, 7.67], [1.573, 3.235, 7.702], [1.572, 8.292, 7.691], [4.718, 3.235, 7.702], [4.718, 8.292, 7.691], [4.72, 5.114, 7.812], [1.574, 5.114, 7.812], [3.145, 0.612, 8.554], [6.29, 0.612, 8.554], [6.292, 2.568, 8.567], [3.146, 2.568, 8.567], [6.291, 7.606, 8.576], [3.145, 7.606, 8.576], [6.292, 5.658, 8.81], [3.146, 5.659, 8.81], [6.288, 8.409, 10.292], [3.143, 8.409, 10.292], [3.146, 0.077, 10.329], [6.291, 0.077, 10.329], [3.146, 3.127, 10.406], [6.291, 3.127, 10.406], [0.002, 5.034, 10.704], [3.148, 5.034, 10.704], [4.717, 0.504, 11.314], [1.571, 0.503, 11.314], [4.715, 8.072, 11.317], [1.57, 8.073, 11.317], [4.718, 2.504, 11.34], [1.572, 2.504, 11.34], [4.72, 5.378, 11.781], [1.575, 5.378, 11.781], [4.722, 0.401, 13.424], [1.576, 0.402, 13.424], [4.723, 3.974, 13.566], [1.577, 3.973, 13.566], [1.576, 6.951, 13.571], [4.722, 6.952, 13.572], [3.149, 8.854, 14.255], [0.004, 8.854, 14.255], [0.004, 2.082, 14.275], [3.15, 2.082, 14.275], [3.149, 5.456, 14.503], [0.003, 5.456, 14.503], [1.576, 8.865, 15.223], [4.721, 8.865, 15.223], [4.721, 2.064, 15.244], [1.576, 2.064, 15.244], [4.722, 5.446, 15.444], [1.576, 5.446, 15.444], [0.004, 0.363, 16.009], [3.15, 0.363, 16.009], [3.149, 7.203, 16.069], [0.004, 7.203, 16.07], [0.005, 3.716, 16.075], [3.15, 3.716, 16.075], [1.576, 8.876, 17.867], [1.577, 5.46, 17.897], [1.577, 2.047, 17.872], [4.721, 8.875, 17.868], [4.722, 5.46, 17.897], [4.722, 2.047, 17.872], [0.003, 7.162, 18.606], [0.004, 3.754, 18.611], [0.003, 0.366, 18.596], [3.148, 7.163, 18.606], [3.15, 3.754, 18.611], [3.149, 0.366, 18.595], [1.576, 7.166, 19.637], [1.578, 3.753, 19.646], [1.576, 0.366, 19.634], [4.721, 7.165, 19.638], [4.724, 3.753, 19.647], [4.721, 0.366, 19.635], [0.006, 5.449, 20.361], [0.006, 2.066, 20.364], [0.002, 8.866, 20.353], [3.152, 5.45, 20.362], [3.152, 2.066, 20.364], [3.147, 8.866, 20.354]]}, "structure_relaxed_in_r2scan": {"lattice_angstrom": [[6.291, 0.0, 0.0], [0.0, 10.195, 0.0], [1.953, -1.62, 39.562]], "species": ["Ta", "Ta", "Ta", "Ta", "Ta", "Ta", "B", "B", "B", "B", "B", "B", "B", "B", "B", "B", "B", "B", "Ta", "Ta", "Ta", "Ta", "Ta", "Ta", "B", "N", "N", "Ga", "Ga", "Ga", "Ga", "N", "N", "Al", "Al", "N", "N", "N", "N", "Al", "Al", "N", "N", "Ga", "Ga", "Ga", "Ga", "N", "N", "Al", "Al", "N", "N", "N", "N", "Al", "Al", "N", "N", "N", "N", "Ga", "Ga", "Ga", "Ga", "Al", "N", "Al", "N", "Al", "N", "Al", "N", "Ga", "N", "Ga", "N", "Ga", "N", "Ga", "N", "Al", "N", "Al", "N", "Al", "N", "Al", "N", "Ga", "N", "Ga", "N", "Ga", "N", "Ga", "N", "Al", "N", "Al", "N", "Al", "N", "Al", "N", "Ga", "N", "Ga", "N", "Ga", "N", "Ga", "N", "Al", "N", "Al", "N", "Al", "N", "Al", "N", "Ga", "N", "Ga", "N", "Ga", "N", "Ga", "N", "Al", "N", "Al", "N", "Al", "N", "Al", "N", "Ga", "N", "Ga", "N", "Ga", "N", "Ga", "N", "Al", "Al", "N", "N", "N", "N", "Al", "Al", "N", "N", "Ga", "Ga", "Ga", "Ga", "N", "N", "N", "N", "Al", "Al", "N", "N", "Al", "Al", "N", "N", "Ga", "Ga", "Ga", "Ga", "N", "N", "Ta", "Ta", "Ta", "Ta", "Ta", "Ta", "B", "B", "B", "B", "B", "B", "B", "B", "B", "B", "B", "B", "Ta", "Ta", "Ta", "Ta", "Ta", "Ta", "Ta", "Ta", "Ta", "Ta", "Ta", "Ta", "B", "B", "B", "B", "B", "B", "B", "B", "B", "B", "B", "B", "Ta", "Ta", "Ta", "Ta", "Ta", "Ta"], "cartesian_positions_angstrom": [[5.906, 8.762, -17.38], [2.767, 8.751, -17.376], [5.907, 2.01, -17.365], [2.766, 2.021, -17.36], [5.926, 5.378, -17.343], [2.78, 5.378, -17.344], [1.184, 0.282, -16.673], [4.326, 0.286, -16.66], [1.201, 7.069, -16.617], [4.352, 7.077, -16.6], [1.201, 3.697, -16.594], [4.352, 3.69, -16.58], [5.892, 0.283, -15.738], [2.736, 0.284, -15.706], [5.925, 7.08, -15.684], [2.781, 7.081, -15.682], [2.78, 3.692, -15.659], [5.926, 3.695, -15.656], [1.188, 8.865, -14.894], [1.184, 1.87, -14.866], [4.328, 8.9, -14.854], [4.327, 1.839, -14.822], [1.223, 5.418, -14.675], [4.387, 5.41, -14.675], [2.626, 0.262, -13.806], [1.25, 0.211, -13.276], [3.963, 0.254, -13.227], [2.838, 3.302, -13.198], [5.984, 3.187, -13.17], [6.001, 7.529, -13.157], [2.877, 7.479, -13.147], [6.002, 5.463, -13.141], [2.866, 5.444, -13.134], [0.267, 10.155, -11.53], [3.362, 10.147, -11.421], [6.26, 8.272, -11.365], [3.101, 8.25, -11.355], [3.109, 3.258, -11.28], [6.259, 3.26, -11.269], [6.217, 5.13, -11.26], [3.074, 5.13, -11.236], [4.911, 0.561, -10.502], [1.741, 0.566, -10.477], [4.701, 2.507, -10.455], [1.557, 2.514, -10.445], [4.691, 7.663, -10.422], [1.535, 7.657, -10.413], [4.654, 5.713, -10.397], [1.501, 5.709, -10.396], [4.786, 10.211, -8.66], [1.626, 10.21, -8.648], [4.706, 3.198, -8.63], [1.563, 3.2, -8.624], [4.713, 8.318, -8.617], [1.565, 8.317, -8.611], [4.692, 5.093, -8.596], [1.543, 5.094, -8.594], [3.196, 0.581, -7.736], [0.047, 0.584, -7.726], [3.122, 5.681, -7.706], [6.267, 5.681, -7.702], [3.141, 2.539, -7.718], [6.285, 2.542, -7.718], [3.141, 7.648, -7.712], [6.284, 7.647, -7.709], [3.154, 0.011, -5.911], [3.144, 8.31, -5.901], [3.142, 5.103, -5.893], [3.144, 3.21, -5.903], [0.006, 0.011, -5.907], [-0.002, 8.311, -5.899], [-0.004, 5.103, -5.892], [-0.002, 3.21, -5.902], [1.573, 7.647, -4.994], [1.573, 5.681, -4.994], [1.573, 2.55, -4.994], [1.573, 0.584, -4.994], [4.718, 7.647, -4.994], [4.718, 5.681, -4.994], [4.718, 2.55, -4.994], [4.718, 0.584, -4.994], [4.718, 0.012, -3.178], [4.718, 8.314, -3.178], [4.718, 5.109, -3.178], [4.718, 3.217, -3.178], [1.573, 0.012, -3.178], [1.573, 8.314, -3.178], [1.573, 5.109, -3.178], [1.573, 3.217, -3.178], [3.145, 7.647, -2.27], [3.145, 5.681, -2.27], [3.145, 2.55, -2.27], [3.145, 0.584, -2.27], [0.0, 7.647, -2.27], [0.0, 5.681, -2.27], [0.0, 2.55, -2.27], [0.0, 0.584, -2.27], [0.0, 0.012, -0.454], [0.0, 8.314, -0.454], [0.0, 5.109, -0.454], [0.0, 3.217, -0.454], [3.145, 0.012, -0.454], [3.145, 8.314, -0.454], [3.145, 5.109, -0.454], [3.145, 3.217, -0.454], [4.718, 7.647, 0.454], [4.718, 5.681, 0.454], [4.718, 2.55, 0.454], [4.718, 0.584, 0.454], [1.573, 7.647, 0.454], [1.573, 5.681, 0.454], [1.573, 2.55, 0.454], [1.573, 0.584, 0.454], [1.573, 0.012, 2.27], [1.573, 8.314, 2.27], [1.573, 5.109, 2.27], [1.573, 3.217, 2.27], [4.718, 0.012, 2.27], [4.718, 8.314, 2.27], [4.718, 5.109, 2.27], [4.718, 3.217, 2.27], [0.0, 7.647, 3.178], [0.0, 5.681, 3.178], [0.0, 2.55, 3.178], [0.0, 0.584, 3.178], [3.145, 7.647, 3.178], [3.145, 5.681, 3.178], [3.145, 2.55, 3.178], [3.145, 0.584, 3.178], [3.145, 0.012, 4.994], [3.145, 8.314, 4.994], [3.145, 5.109, 4.994], [3.145, 3.217, 4.994], [0.0, 0.012, 4.994], [0.0, 8.314, 4.994], [0.0, 5.109, 4.994], [0.0, 3.217, 4.994], [1.573, 7.634, 5.885], [1.573, 5.678, 5.949], [1.573, 2.56, 5.89], [1.573, 0.594, 5.883], [4.718, 7.634, 5.885], [4.718, 5.678, 5.949], [4.718, 2.561, 5.891], [4.718, 0.594, 5.883], [1.573, 10.191, 7.672], [4.718, 10.191, 7.672], [1.573, 3.233, 7.696], [1.573, 8.292, 7.692], [4.718, 3.232, 7.697], [4.718, 8.292, 7.692], [4.718, 5.112, 7.808], [1.573, 5.112, 7.808], [3.146, 0.612, 8.548], [6.291, 0.613, 8.548], [6.292, 2.568, 8.575], [3.145, 2.568, 8.575], [6.291, 7.613, 8.592], [3.146, 7.614, 8.592], [6.291, 5.662, 8.795], [3.146, 5.662, 8.795], [6.29, 8.418, 10.305], [3.147, 8.418, 10.305], [3.146, 0.081, 10.33], [6.291, 0.082, 10.33], [3.145, 3.127, 10.397], [6.292, 3.127, 10.397], [0.003, 5.022, 10.696], [3.145, 5.022, 10.696], [4.719, 0.502, 11.302], [1.573, 0.503, 11.303], [4.719, 8.112, 11.347], [1.573, 8.115, 11.341], [4.718, 2.523, 11.364], [1.573, 2.531, 11.372], [4.72, 5.348, 11.792], [1.574, 5.367, 11.786], [4.716, 0.441, 13.393], [1.579, 0.44, 13.389], [4.729, 3.966, 13.549], [1.568, 3.95, 13.578], [1.58, 6.92, 13.55], [4.716, 6.933, 13.567], [3.15, 8.874, 14.267], [0.001, 8.874, 14.268], [0.003, 2.08, 14.326], [3.147, 2.078, 14.326], [3.148, 5.452, 14.501], [0.003, 5.456, 14.501], [1.576, 8.87, 15.188], [4.72, 8.872, 15.192], [4.72, 2.074, 15.259], [1.575, 2.071, 15.261], [4.72, 5.445, 15.438], [1.575, 5.451, 15.439], [0.002, 0.354, 16.023], [3.148, 0.355, 16.026], [3.148, 7.225, 16.081], [0.002, 7.227, 16.078], [0.002, 3.71, 16.11], [3.148, 3.709, 16.106], [1.575, 8.871, 17.879], [1.576, 5.462, 17.909], [1.576, 2.054, 17.89], [4.72, 8.873, 17.876], [4.721, 5.465, 17.912], [4.721, 2.055, 17.893], [0.002, 7.166, 18.621], [0.003, 3.757, 18.625], [0.002, 0.365, 18.615], [3.149, 7.167, 18.62], [3.148, 3.756, 18.624], [3.148, 0.364, 18.614], [1.575, 7.167, 19.643], [1.577, 3.757, 19.658], [1.575, 0.365, 19.65], [4.72, 7.165, 19.65], [4.722, 3.757, 19.657], [4.72, 0.366, 19.658], [0.005, 5.451, 20.367], [0.005, 2.072, 20.373], [-0.003, 8.86, 20.363], [3.149, 5.452, 20.367], [3.149, 2.071, 20.374], [3.147, 8.861, 20.364]]}}], "notes_on_the_results": {"notes": ["the search could add or remove atoms at the chemical potentials given, as if from a reservoir, and the interface energy includes what that gained; had the two crystals been their only source, with pure elements left over or the alloy's proportions shifted, the same cells would give 2.58 J/m², or less if those elements reacted in turn"]}, "run_times": ["structure search with the learned potential PET-MAD, 3 runs (225 to 247 atoms): 649 to 824 s each on 16 vCPUs (AMD EPYC, Intel Xeon).", "r²SCAN relaxation in our DFT code (225 atoms): 302 s on 16 vCPUs (Intel Xeon).", "r²SCAN single point in our DFT code (225 atoms): 3,024 s on 16 vCPUs (Intel Xeon)."]}